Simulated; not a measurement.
{"formula": "Ag2Cu3F8", "space_group": "C2/m", "property": "band gap", "method": {"name": "HSE06, without phonons or spin–orbit coupling", "program": "dft", "known_error": "In our tests on 44 magnetic insulators of 3d metals, HSE06 missed the measured gap, mostly an edge of absorption, by 0.7 eV on average, and was usually too wide."}, "notes": ["The least direct gap is taken within one spin.", "HSE06's band edges were sought on its k-mesh, at points where the ground state's bands lie at or near their edges, and where its own levels pointed to a narrower gap. So a place that symmetry doesn't fix is usually taken from those bands, and is only rough.", "Excitations within a partly filled d shell can absorb light far below this gap.", "Coordinates of k are in the reciprocal axes of the conventional cell.", "The remaining notes are on the crystal's structure and ground state.", "r²SCAN can choose the wrong magnetic order, or give one to a crystal that really has none."], "caution": "The crystal's structure or ground state is in some doubt; see the notes after the results.", "values": {"band_gap_eV": 3.55, "gap_type": "indirect", "valence_top_at": "zone-boundary point k = (1, 0, −0.5)", "conduction_bottom_at": "near k = (0.05, 0.41, 0.04)", "least_direct_gap_eV": 3.67, "least_direct_gap_at": "near k = (0.52, 0, 0.29)", "sizes_of_the_largest_moments_within_atomic_spheres_μB": {"Cu": 0.83}}, "structure": {"cell": {"a": 10.595, "b": 5.865, "c": 5.762, "beta": 95.92}, "sites": [["Ag", "4i", 0.2774, 0, 0.9935], ["Cu", "2a", 0, 0, 0], ["Cu", "4h", 0, 0.2513, 0.5], ["F", "4i", 0.1025, 0, 0.6411], ["F", "4i", 0.3963, 0, 0.371], ["F", "8j", 0.0987, 0.2246, 0.1708]], "relaxed_in": "r²SCAN", "starting_structure": "a calculated one from the Alexandria database"}, "ground_state": {"method": "r²SCAN", "program": "dft", "energy_above_hull_meV_per_atom": 66, "band_gap_eV": 0.79, "magnetic_order": "ferromagnetic", "kind_of_order_is_decided_in_this_method": false}, "notes_on_the_results": {"notes": ["Both edges belong to the minority spin.", "The remaining notes are on the crystal's structure and ground state.", "The magnetic order is undecided, since the lowest states are too close to rank with confidence.", "The gap depends on the order: in r²SCAN and on the same k-points, another state, with opposed spins and no net moment, has a gap that is 0.10 eV wider."]}, "run_times": {"this_property": ["HSE06 single point with band energies (13 atoms, 48 k-points, bands at 9 k-points, spin-polarised): 42 s on 16 vCPUs (AMD EPYC)."]}}